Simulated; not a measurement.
{"formula": "Na3Sc2PaTe6", "space_group": "C2/m", "property": "Bader charges", "method": {"name": "r²SCAN+rVV10, with Bader's analysis of the density", "program": "our DFT code", "known_error": "In our tests on over 100 crystals, our DFT code's and VASP's mean charges of an element differed by 0.01 e in the median, and by about 0.3 e at most, in perchlorates, where our DFT code's match a calculation with all the electrons."}, "notes": ["A Bader charge is not an oxidation state: in a salt it's usually smaller, and in an alloy it also counts how the atoms share the space.", "Our own script averages the atoms' charges, and gives any maximum of the density on a bond between two like atoms of a non-metal or metalloid to those atoms.", "Electrons between the atoms, as in an electride, count as an atom's unless the density has a maximum there.", "The values leave out spin–orbit coupling.", "The remaining notes are on the crystal's structure and ground state.", "Few compounds of Pa have been made, so a missing competing phase is likelier than usual.", "A partly filled 5f shell has several states in r²SCAN, and a calculation can end in one that is up to 0.1 eV per atom above the lowest, with another gap and another ranking of the magnetic orders. In our tests, r²SCAN's volumes for metals with moments on uranium, plutonium or americium ran from 6% too small to 15% too large.", "The ground state's moments on protactinium are the spins alone, without the orbital moments that spin–orbit coupling brings. The real moments on protactinium, and their order, may be quite different, and in many such metals they vanish.", "DFT can miss strong correlation in the 5f bands of protactinium, so the real states at the Fermi level may be quite different.", "r²SCAN+rVV10 can give a metal moments that are too large, or that the real one lacks, and can choose the wrong order."], "caution": "The crystal's structure or ground state is in some doubt; see the notes after the results.", "values": {"mean_charges_e": {"Na": 0.85, "Sc": 1.66, "Pa": 1.85, "Te": -1.29}, "mean_basin_volumes_Å3": {"Na": 9.9, "Sc": 12.4, "Pa": 23.5, "Te": 46.2}}, "structure": {"cell": {"a": 7.412, "b": 12.864, "c": 7.852, "beta": 108.45}, "sites": [["Na", "2a", 0, 0, 0], ["Na", "4g", 0, 0.3386, 0], ["Sc", "4h", 0, 0.1671, 0.5], ["Pa", "2d", 0, 0.5, 0.5], ["Te", "4i", 0.2297, 0, 0.7298], ["Te", "8j", 0.2506, 0.3266, 0.7311]], "relaxed_in": "r²SCAN+rVV10", "starting_structure": "a calculated one from the Alexandria database"}, "ground_state": {"method": "r²SCAN+rVV10", "program": "our DFT code", "energy_above_hull_meV_per_atom": 20, "magnetic_order": "ferromagnetic", "kind_of_order_is_decided_in_this_method": false}, "notes_on_the_results": {"notes": ["The remaining notes are on the crystal's structure and ground state.", "The magnetic order is undecided, since an order that lay near or below parallel spins in rougher runs has no final run on this structure."]}, "run_times": {"this_property": ["Our DFT code, r²SCAN+rVV10 single point with Bader charges, with its SCF unconverged (24 atoms, 140 k-points, spin-polarised): 33 min on 16 vCPUs (Intel Xeon).", "Our DFT code, r²SCAN+rVV10 single point with Bader charges (24 atoms, 140 k-points, spin-polarised): 32 min on 32 vCPUs (Intel Xeon).", "Together these used 26 vCPU-hours."]}}